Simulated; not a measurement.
{"formula": "ZrTe2", "space_group": "P-3m1", "property": "optical response and colour of a metal", "method": {"name": "r²SCAN+rVV10", "program": "dft", "known_error": "In our tests on 21 metals, its reflectance near 633 nm missed the measured one by 4 percentage points in the median, but by 19 to 28 in copper, TiN and AuAl₂, and in an earlier test by 38 in VN."}, "notes": ["The spectrum is that of independent particles, without local fields or spin–orbit coupling. The free electrons' damping isn't calculated, but taken as 0.1 eV. The transitions between bands are smeared by 0.1 eV, and their lifetimes, which would smooth peaks and dips, are left out.", "A reflectance is a flat surface's at normal incidence, and the colour is that of its mirror reflection in daylight. They and ε are means over polarisations. The film is free-standing and has that mean ε, and the sunlight is AM1.5G. The sphere is far smaller than the wavelength, and a value for a range is a mean over photon energy. The dip is the lowest clear local minimum from 390 to 750 nm, and its place is only rough.", "Local fields would change ε most for light polarised perpendicular to its layers.", "The lowest plasmon is taken as the first energy at which ε₁ rises through zero with an ε₂ under 2, or under 5 if that zero is sharp. The strongest peak of energy loss can lie far higher. Over 8 eV ε₁ often grazes zero, so the plasmon can be many eV wide, and another zero could have counted. Its energy hasn't been tested against measurement."], "values": {"unscreened_plasma_energy_of_free_electrons_eV": 1.66, "least_unscreened_plasma_energy_over_polarisations_eV": 1.09, "polarisation_of_plasmon_and_onset": "across c", "lowest_plasmon_eV": 17.05, "interband_onset_eV": null, "reflectance_percent": {"450 nm": 25, "550 nm": 34, "633 nm": 49, "650 nm": 51}, "permittivity_at_633_nm": {"ε1": -2.2, "ε2": 8.7}, "dip_in_reflectance": {"wavelength_nm": 480, "reflectance_percent": 23}, "interband_ε2": {"0.5 eV": 0.11, "0.75 eV": 5.3, "1 eV": 16, "1.25 eV": 25, "1.5 eV": 24, "2 eV": 7.9, "3 eV": 5.8, "5 eV": 9.3}, "plasmonic_quality_−ε1/ε2_at_633_nm": 0.25, "colour_CIELAB": {"L*": 66, "a*": 12, "b*": 16, "C*": 20}, "sunlight_absorbed_by_an_opaque_piece_percent": 57, "daylight_through_a_10_nm_film_percent": 57, "width_of_hyperbolic_range_eV": 0.01, "absorption_of_a_small_sphere_in_water_um2_per_um3": {"400 to 700 nm": 17, "700 to 1350 nm": 4.3}, "mean_interband_ε2_from_800_to_2500_nm": 15}, "structure": {"cell": {"a": 3.991, "c": 6.723}, "sites": [["Zr", "1a", 0, 0, 0], ["Te", "2d", "1/3", "2/3", 0.2631]], "relaxed_in": "r²SCAN+rVV10", "starting_structure": "a calculated one from the Materials Project"}, "ground_state": {"method": "r²SCAN+rVV10", "program": "dft", "energy_above_hull_meV_per_atom": 0, "magnetic_order": "none"}, "notes_on_the_results": {"notes": ["The free electrons' plasma energy is 1.66 eV (1.9 across c and 1.1 along c). The plasmon is given for light polarised across c, where the crystal conducts best. That polarisation's ε₁ first rises through zero at 0.40 eV, but with an ε₂ of 5.7 that is too damped to count as a plasmon. The lowest zero that is sharp, or has little loss, is the plasmon at 17.05 eV.", "Up to 8 eV, the mean ε₂ of the transitions between bands has local peaks of 25 at 1.4 eV and 12 at 3.9 eV. For light polarised across c, the ε₂ of the transitions between bands is already over 1 at 0.3 eV, the lowest energy that is looked at, so no onset is given. But it falls under 1 higher up. Counting only energies below 5 eV, it stays there longest from 0.35 eV, and that stretch ends at 0.64 eV. A clear window, in which it stays under 1 just above the plasmon, is looked for only where the plasmon lies under 5 eV.", "At 633 nm, by axis, ε is −6.7 + 10i across c and 6.9 + 6.1i along c. Depending on the polarisation, it reflects 60% across c and 28% along c, a contrast of 31 points by the unrounded values.", "Between 0.5 and 5 eV, a small sphere of it in water absorbs with its most prominent peak at 2.23 eV, where its cross-section for each volume is 28 μm² per μm³ and ε is −1.6 + 5.6i for the polarisation that absorbs most. By 5 eV that cross-section has risen further, to 53. The sphere's plasmon needs ε₁ near −3.5 and a small ε₂.", "From 6.99 eV to 7.92 eV, ε₁ is negative for one polarisation and positive for another, and that is the widest of several such stretches. But to count as hyperbolic it has to be larger in size than ε₂ in both, and no such range is 0.05 eV wide. Within that stretch it comes nearest at 7.28 eV, where ε is 1.1 + 4.0i across c and −2.2 + 6.8i along c.", "The remaining notes are on the crystal's structure and ground state.", "Spin–orbit coupling takes the ground state's density of states at the Fermi level from 0.20 to 0.26 per eV per atom."]}, "run_times": {"this_property": ["r²SCAN+rVV10 single point with independent-particle optics (3 atoms, 847 k-points, 31 empty bands): 18 min on 4 vCPUs (AMD EPYC)."]}}